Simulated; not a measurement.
{"title": "P(SiH₃)₃(g) → P(SiH₃)₂* + SiH₃*, at the two atoms of one dimer (bare Ge and bare Ge) on otherwise H-covered Ge(001)-2×1", "sort": "dissociative adsorption", "process": "epitaxy on Ge from the vapour, or its doping, pretreatment or contamination", "equation": "P(SiH₃)₃(g) → P(SiH₃)₂* + SiH₃*", "surface": "H-covered Ge(001)-2×1: rows of dimers, eight to a cell. Each dangling bond bears H, except at the reacting site. The site is the two atoms of one dimer (Ge and Ge), which are bare. What it costs to uncover a site isn't counted. In the equation, * marks a group on the surface.", "molecules": ["trisilylphosphine"], "series": [{"series": "dissociative adsorption, as the reaction changes (crystal: Ge; face: (001)-2×1; cover of the other sites: H; at the two atoms of one dimer (bare Ge and bare Ge))", "what_changes": "the reaction", "here": "P(SiH₃)₃(g) → P(SiH₃)₂* + SiH₃*"}, {"series": "dissociative adsorption, as the crystal changes (reaction: P(SiH₃)₃(g) → P(SiH₃)₂* + SiH₃*; face: (001)-2×1; cover of the other sites: H; site: the two atoms of one dimer)", "what_changes": "the crystal", "here": "Ge, at the two atoms of one dimer (bare Ge and bare Ge)"}, {"series": "dissociative adsorption, as the face changes (reaction: P(SiH₃)₃(g) → P(SiH₃)₂* + SiH₃*; crystal: Ge; cover of the other sites: H)", "what_changes": "the face", "here": "(001)-2×1, at the two atoms of one dimer (bare Ge and bare Ge)"}], "method": {"slab": "The slab has 7 atomic layers, and was built at the bulk's r²SCAN+rVV10 lattice constants. Its lowest two layers are held, as is the underside's ending of H. The top's reconstruction and cover were chosen, and weren't tested against others. For this record DFT relaxed all but the 64 held atoms of the slab's 158 (Ge₁₁₂H₄₆), in a periodic cell of 16.00 by 16.00 Å at 90° (2.56 nm²) that is 27.5 Å high.", "dft": "Plane-wave PAW DFT in our DFT code, with a cutoff of 510 eV (around which the plane waves fade out), the single k-point (0.25, 0.25), Gaussian smearing of 0.02 eV and a dipole correction. Each gas is one molecule in a box, at the same cutoff. Structures were converged on r²SCAN+rVV10's own forces, to 0.03 eV/Å unless a doubt says otherwise, by our optimiser, in which a learned potential only chooses the next point. Each energy is then a single point with a search for lower electronic states, magnetic ones included. The values in HSE06-D3(BJ), rev-vdW-DF2 and RPBE are such single points on r²SCAN+rVV10's structures, and not those methods' own minima or saddles. RPBE has no dispersion term, so can put a state that dispersion binds, as it does a large adsorbed molecule, far too high.", "search": "Paths were searched with the potential PET-MAD (PET-MAD-S 1.6, learned from r²SCAN without spin), with D3(BJ) added. From 2 choices of reacting atoms it relaxed 112 poses with the bonds half made, tried to climb from 19 of them to saddles, and drove the bonds from 10 other starts, and found 25 paths, repeats included. 4 of the lowest paths were then tried in DFT. The record gives one that runs downhill from the gas if there is one, and otherwise the lowest, preferring those without side reactions. Each saddle has a negative curvature in DFT, and was followed down on both sides. A lower path, or another reaction altogether, may exist. Any barrier between the gas and the path's start wasn't searched for in DFT.", "clusters": "A value “on a cluster” is the slab's in HSE06-D3(BJ), plus the named method's less HSE06-D3(BJ)'s on H21Ge9PSi3, which is cut from each structure around the reacting atoms, with H on its 12 cut bonds. A gas is its own cluster. Those runs are our DFT code's, all-electron and scalar-relativistic, with the functionals in x2c-TZVPPall with added diffuse functions, and with no counterpoise correction. Whatever the cluster leaves out, such as most of a molecule's binding by dispersion, stays the hybrid's. As a test of the cut, the change from r²SCAN+rVV10 to HSE06-D3(BJ) in the barrier differs by 0.06 eV between cluster and slab, or 12% of that value.", "zero_point_terms": "They are harmonic, from the vibrations of 19 atoms at and around the reacting bonds, with all the others held. Each is for r²SCAN+rVV10's own states, and needn't suit a method whose value is between others.", "warnings": "The optimiser's points go through the program's interface for dynamics, which can warn of a trajectory's energy whenever the search jumps to an unrelated structure. A real change of electronic state at a given structure shows against its single point, and is then listed as a doubt."}, "known_errors": ["This sort of step missed our check against measurements. Against 3 measured activation energies of hydrides' and HCl's sticking on Si(001) and Ge(001), with zero-point terms added and the lowest of our mechanisms for each, r²SCAN+rVV10 was off by 0.33 eV on average (98% of their mean size), and too low in each. On the same structures the error was 0.26 eV (77%) in HSE06-D3(BJ), 0.21 eV (62%) in rev-vdW-DF2, 0.19 eV (57%) in RPBE. An apparent activation energy of sticking is only a rough measure of the saddle's energy from the gas.", "In 94 random steps of this kind, a second search with two to four times the tries found a path more than 0.1 eV lower, or one with no barrier, in 6, where barriers averaged 1.0 eV. Six slower ones hadn't ended, and neither search can find a mechanism that wasn't among its routes.", "On our structures, mostly of non-metals, VASP's single points repeated 133 of r²SCAN+rVV10's barriers to 0.008 eV on average (1% of their mean size), and 159 reaction energies to 0.012 eV (1%). A finer k-mesh moved such values by under 0.01 eV on average (under 1%), and by 0.17 eV at most.", "Energies are electronic ones, extrapolated to no smearing, with no zero-point, thermal or entropy terms and no spin–orbit coupling. They hold for this slab and coverage, and the slab's size wasn't varied for this case."], "reacting_bonds": {"site_and_mechanism": "P(SiH₃)₂ goes to a surface Ge atom and SiH₃ to the other", "bonds_to_form": ["P159–Ge12", "Si160–Ge11"], "bonds_to_break": ["P159–Si160"]}, "outcome": "One saddle was found on the path.", "values": [{"quantity": "barrier", "definition": "The energy of the saddle less that of the path's start.", "eV": {"r²SCAN+rVV10": 0.53, "HSE06-D3(BJ)": 0.61, "rev-vdW-DF2": 0.63, "RPBE": 0.43, "ωB97M-V on a cluster": 0.79}, "agreement": "The slab's 3 methods with dispersion span 0.10 eV, or 19% of r²SCAN+rVV10's value.", "zero_point_term_to_add_eV": {"r²SCAN+rVV10": -0.02}}, {"quantity": "saddle's energy from the gas", "definition": "The energy of the saddle less that of the reactants apart. It's negative where the saddle lies below the gas's level.", "eV": {"r²SCAN+rVV10": -0.82, "HSE06-D3(BJ)": -1.1, "rev-vdW-DF2": -0.61, "RPBE": 0.33, "ωB97M-V on a cluster": -0.79}, "agreement": "The slab's 3 methods with dispersion agree on the sign, and span 0.49 eV, or 60% of r²SCAN+rVV10's value. RPBE, without dispersion, has the opposite sign to r²SCAN+rVV10.", "zero_point_term_to_add_eV": {"r²SCAN+rVV10": 0.02}}, {"quantity": "reverse barrier", "definition": "The energy of the saddle less that of the path's end.", "eV": {"r²SCAN+rVV10": 1.26, "HSE06-D3(BJ)": 1.32, "rev-vdW-DF2": 1.12, "RPBE": 1.04, "ωB97M-V on a cluster": 1.53}, "agreement": "The slab's 3 methods with dispersion span 0.20 eV, or 16% of r²SCAN+rVV10's value.", "zero_point_term_to_add_eV": {"r²SCAN+rVV10": -0.01}}, {"quantity": "adsorption energy", "definition": "The energy of the path's start less that of the reactants apart. It's negative where the gas binds. In that state Ge12–P159 formed already, though none of the step's bonds has parted. Only places near the reacting sites were searched.", "eV": {"r²SCAN+rVV10": -1.35, "HSE06-D3(BJ)": -1.71, "rev-vdW-DF2": -1.24, "RPBE": -0.11, "ωB97M-V on a cluster": -1.57}, "agreement": "The slab's 3 methods with dispersion agree on the sign, and span 0.47 eV, or 35% of r²SCAN+rVV10's value. RPBE, without dispersion, has the same sign as r²SCAN+rVV10.", "zero_point_term_to_add_eV": {"r²SCAN+rVV10": 0.05}}, {"quantity": "reaction energy", "definition": "The energy of the path's end less that of the reactants apart. It's negative where the step releases energy. The product is the minimum in which this path ends, and may not be the lowest.", "eV": {"r²SCAN+rVV10": -2.08, "HSE06-D3(BJ)": -2.42, "rev-vdW-DF2": -1.74, "RPBE": -0.72, "ωB97M-V on a cluster": -2.31}, "agreement": "The slab's 3 methods with dispersion agree on the sign, and span 0.68 eV, or 33% of r²SCAN+rVV10's value. RPBE, without dispersion, has the same sign as r²SCAN+rVV10.", "zero_point_term_to_add_eV": {"r²SCAN+rVV10": 0.03}}], "rate_constants": {"about": "log₁₀ of rates in s⁻¹ over one saddle at one site, by harmonic transition-state theory. Each takes its method's energies, and r²SCAN+rVV10's quantum vibrations of the atoms that the zero-point terms cover, with those under 50 cm⁻¹ raised to that. The spread is that of the methods with dispersion. It isn't the whole error, since tunnelling, other paths, anharmonic motion and the other atoms' entropy are left out. None is given where a barrier is too low for the theory, or from a molecule that the method binds by under 3kT. They haven't been checked against measurements, and aren't rates of growth or etching.", "tables": [{"of": "From the gas over the saddle. It's for a free site and an ideal gas at 1 Torr, and holds while adsorbed molecules mostly desorb again. None is given where they would mostly fill the site.", "rates": [{"celsius": 300, "log10_per_second": {"r²SCAN+rVV10": null, "HSE06-D3(BJ)": null, "rev-vdW-DF2": 4.6, "RPBE": -3.7, "ωB97M-V on a cluster": null}}, {"celsius": 400, "log10_per_second": {"r²SCAN+rVV10": null, "HSE06-D3(BJ)": null, "rev-vdW-DF2": 3.9, "RPBE": -3.2, "ωB97M-V on a cluster": null}}, {"celsius": 500, "log10_per_second": {"r²SCAN+rVV10": null, "HSE06-D3(BJ)": null, "rev-vdW-DF2": 3.4, "RPBE": -2.7, "ωB97M-V on a cluster": 4.5}}]}, {"of": "From the path's start over the saddle. The molecule can desorb instead, so this doesn't rank gases by how readily they react.", "rates": [{"celsius": 300, "log10_per_second": {"r²SCAN+rVV10": 8.1, "HSE06-D3(BJ)": 7.3, "rev-vdW-DF2": 7.2, "RPBE": null, "ωB97M-V on a cluster": 5.8}, "spread_in_decades": 2.3}, {"celsius": 400, "log10_per_second": {"r²SCAN+rVV10": 8.7, "HSE06-D3(BJ)": 8.1, "rev-vdW-DF2": 8.0, "RPBE": null, "ωB97M-V on a cluster": 6.8}, "spread_in_decades": 1.9}, {"celsius": 500, "log10_per_second": {"r²SCAN+rVV10": 9.2, "HSE06-D3(BJ)": 8.7, "rev-vdW-DF2": 8.6, "RPBE": null, "ωB97M-V on a cluster": 7.6}, "spread_in_decades": 1.6}]}, {"of": "Backwards from the path's end over the saddle.", "rates": [{"celsius": 300, "log10_per_second": {"r²SCAN+rVV10": 1.4, "HSE06-D3(BJ)": 0.8, "rev-vdW-DF2": 2.6, "RPBE": 3.3, "ωB97M-V on a cluster": -1.0}, "spread_in_decades": 3.6}, {"celsius": 400, "log10_per_second": {"r²SCAN+rVV10": 3.0, "HSE06-D3(BJ)": 2.5, "rev-vdW-DF2": 4.0, "RPBE": 4.6, "ωB97M-V on a cluster": 1.0}, "spread_in_decades": 3.0}, {"celsius": 500, "log10_per_second": {"r²SCAN+rVV10": 4.2, "HSE06-D3(BJ)": 3.8, "rev-vdW-DF2": 5.1, "RPBE": 5.6, "ωB97M-V on a cluster": 2.5}, "spread_in_decades": 2.6}]}]}, "states": {"about": "All of these are r²SCAN+rVV10's, unless a key names another method. An atom's number is its place in the cell, and a bonded neighbour is any atom within about 1.3 times the sum of the covalent radii, which at a saddle can be a mere contact. Energies count from the surface before the step, with any arriving gas far away. An imaginary wavenumber is from DFT's curvature along a direction that the optimiser's model gave, so its size is a lower limit. Bader's charges are left out where their basins were doubtful, and on a slab with covalent bonds between like atoms, where their signs can mislead. Löwdin's are on another scale, and are too positive by the electrons that their orbitals miss, as their mean shows. A slab's gap and edges are those of the whole thin slab at its k-points, surface states and underside included, so they aren't the material's own. Those points omit Γ, so they can overstate even the slab's gap, and serve only to compare states. Where a molecule has no bound empty level, its LUMO is a state of its box. The dipole is the whole cell's, and is positive where its positive end is on top.", "in_order": [{"state": "the surface before the step", "is": "a minimum", "bonded_neighbours_Å": {"Ge11": "Ge23 2.43, Ge27 2.44, Ge12 2.50", "Ge12": "Ge11 2.50, Ge28 2.52, Ge24 2.52"}, "loewdin_charges_e": {"Ge11": 0.21, "Ge12": -0.1, "mean of all atoms": 0.03}, "gap_eV": {"r²SCAN+rVV10": 1.12, "HSE06-D3(BJ)": 1.5}, "band_edges_from_the_vacuum_eV": {"r²SCAN+rVV10": {"highest_filled": -5.08, "lowest_empty": -3.97}, "HSE06-D3(BJ)": {"highest_filled": -5.24, "lowest_empty": -3.74}}, "dipole_e_Å": 0.15}, {"state": "the arriving gas", "is": "a molecule of Si₃PH₉", "lengths_Å": {"P159–Si160": 2.25}, "bonded_neighbours_Å": {"P159": "Si160 2.25, Si168 2.25, Si164 2.25", "Si160": "H163 1.48, H161 1.48, H162 1.49, P159 2.25"}, "loewdin_charges_e": {"P159": -0.25, "Si160": 0.53, "mean of all atoms": 0.05}, "homo_lumo_gap_eV": {"r²SCAN+rVV10": 5.89, "HSE06-D3(BJ)": 6.32}}, {"state": "the path's start", "is": "a minimum", "energy_eV": -1.35, "lengths_Å": {"P159–Ge12": 2.45, "Si160–Ge11": 3.95, "P159–Si160": 2.26}, "bonded_neighbours_Å": {"Ge11": "Ge23 2.53, Ge27 2.53, Ge12 2.59", "Ge12": "P159 2.45, Ge28 2.46, Ge24 2.47, Ge11 2.59", "P159": "Si160 2.26, Si168 2.27, Si164 2.27, Ge12 2.45", "Si160": "H162 1.48, H161 1.48, H163 1.48, P159 2.26"}, "loewdin_charges_e": {"Ge11": -0.16, "Ge12": 0.06, "P159": -0.05, "Si160": 0.55, "mean of all atoms": 0.03}, "gap_eV": {"r²SCAN+rVV10": 1.68, "HSE06-D3(BJ)": 2.06}, "dipole_e_Å": 0.84}, {"state": "the saddle", "is": "a saddle", "energy_eV": -0.82, "lengths_Å": {"P159–Ge12": 2.34, "Si160–Ge11": 2.76, "P159–Si160": 2.47}, "angles_deg": {"Si160–P159–Ge12": 105, "P159–Si160–Ge11": 77}, "imaginary_wavenumber_per_cm": 179, "bonded_neighbours_Å": {"Ge11": "Ge27 2.48, Ge23 2.49, Ge12 2.50, Si160 2.76", "Ge12": "P159 2.34, Ge28 2.44, Ge24 2.44, Ge11 2.50", "P159": "Si168 2.24, Si164 2.26, Si160 2.47, Ge12 2.34", "Si160": "H162 1.48, H161 1.49, H163 1.50, P159 2.47, Ge11 2.76"}, "loewdin_charges_e": {"Ge11": -0.1, "Ge12": 0.04, "P159": -0.07, "Si160": 0.45, "mean of all atoms": 0.03}, "gap_eV": {"r²SCAN+rVV10": 1.68, "HSE06-D3(BJ)": 2.07}, "dipole_e_Å": 0.4}, {"state": "the path's end", "is": "a minimum", "energy_eV": -2.08, "lengths_Å": {"P159–Ge12": 2.35, "Si160–Ge11": 2.38, "P159–Si160": 3.81}, "bonded_neighbours_Å": {"Ge11": "Si160 2.38, Ge23 2.45, Ge27 2.45, Ge12 2.51", "Ge12": "P159 2.35, Ge28 2.46, Ge24 2.48, Ge11 2.51", "P159": "Si168 2.24, Si164 2.25, Ge12 2.35", "Si160": "H163 1.48, H162 1.48, H161 1.49, Ge11 2.38"}, "loewdin_charges_e": {"Ge11": -0.03, "Ge12": 0.09, "P159": -0.22, "Si160": 0.43, "mean of all atoms": 0.03}, "gap_eV": {"r²SCAN+rVV10": 1.76, "HSE06-D3(BJ)": 2.16}, "dipole_e_Å": 0.16}]}, "structures": {"about": "Positions in Å of the reacting groups and the atoms that hold them, with the vacuum along +z. The slab is periodic in its plane, so two bonded atoms may be printed a cell apart. The minima and saddles are r²SCAN+rVV10's.", "the path's start": "Ge11 8.56 8.00 15.79; Ge12 11.08 8.01 15.21; Ge23 8.13 6.13 14.14; Ge24 11.89 5.98 14.05; Ge27 8.13 9.87 14.14; Ge28 11.88 10.02 14.04; P159 12.29 8.04 17.34; Si160 10.80 8.14 19.03; H161 9.97 9.34 18.81; H162 10.01 6.89 19.01; H163 11.57 8.26 20.30; Si164 13.65 9.82 17.74; H165 14.08 10.36 16.43; H166 12.86 10.80 18.52; H167 14.79 9.33 18.54; Si168 13.58 6.23 17.79; H169 14.05 5.69 16.49; H170 14.71 6.68 18.63; H171 12.74 5.26 18.52", "the saddle": "Ge11 8.71 8.01 15.56; Ge12 11.18 8.01 15.16; Ge23 8.11 6.06 14.14; Ge24 11.92 5.95 14.09; Ge27 8.12 9.94 14.11; Ge28 11.90 10.05 14.03; P159 11.32 8.37 17.47; Si160 9.00 8.83 18.18; H161 7.80 9.67 17.86; H162 8.60 7.55 18.82; H163 9.60 9.66 19.28; Si164 13.08 9.61 18.19; H165 13.78 10.13 17.00; H166 12.57 10.71 19.04; H167 13.98 8.74 18.98; Si168 11.60 6.45 18.60; H169 12.91 5.86 18.27; H170 11.53 6.78 20.05; H171 10.48 5.56 18.22", "the path's end": "Ge11 8.71 8.00 15.34; Ge12 11.22 8.06 15.37; Ge23 8.12 6.00 14.07; Ge24 11.90 6.01 14.15; Ge27 8.11 10.00 14.06; Ge28 11.87 10.02 14.05; P159 11.61 8.53 17.64; Si160 7.84 7.96 17.55; H161 6.40 7.59 17.47; H162 8.55 6.95 18.37; H163 7.96 9.29 18.20; Si164 13.60 9.58 17.66; H165 14.07 9.88 16.29; H166 13.45 10.86 18.41; H167 14.62 8.75 18.35; Si168 12.37 6.56 18.38; H169 13.44 5.98 17.54; H170 12.89 6.76 19.76; H171 11.22 5.61 18.43"}, "run_times": ["relaxations with the learned potential PET-MAD and D3(BJ) (158 atoms): 27 s on 8 vCPUs (Intel Xeon).", "search for the step's paths with the learned potential PET-MAD and D3(BJ) (171 atoms): 3,533 s on 16 vCPUs (AMD EPYC).", "r²SCAN+rVV10 relaxation in our DFT code, with the learned potential PET-MAD choosing the steps, 4 runs (158 to 171 atoms): 108 to 375 s each on 16 vCPUs (AMD EPYC).", "r²SCAN+rVV10 single point in our DFT code, with a search for lower electronic states, 7 runs (158 to 171 atoms): 275 to 358 s each on 16 vCPUs (AMD EPYC, Intel Xeon).", "r²SCAN+rVV10 relaxation of a molecule in our DFT code, with the learned potential PET-MAD choosing the steps (13 atoms): 33 s on 8 vCPUs (AMD EPYC).", "r²SCAN+rVV10 single point of a molecule in our DFT code, with a search for lower electronic states (13 atoms): 25 s on 8 vCPUs (AMD EPYC).", "r²SCAN+rVV10 search for saddles and their ends in our DFT code, with the learned potential PET-MAD choosing the steps (171 atoms): 2,941 s on 16 vCPUs (AMD EPYC).", "rev-vdW-DF2 single point of a molecule in our DFT code, with a search for lower electronic states (13 atoms): 19 s on 8 vCPUs (AMD EPYC).", "RPBE single point of a molecule in our DFT code, with a search for lower electronic states (13 atoms): 13 s on 8 vCPUs (AMD EPYC).", "HSE06-D3(BJ) single point of a molecule in our DFT code, with a search for lower electronic states (13 atoms): 27 s on 8 vCPUs (AMD EPYC).", "rev-vdW-DF2 single point in our DFT code, with a search for lower electronic states (158 atoms): 143 s on 16 vCPUs (AMD EPYC).", "RPBE single point in our DFT code, with a search for lower electronic states (158 atoms): 138 s on 16 vCPUs (AMD EPYC).", "HSE06-D3(BJ) single point in our DFT code, with a search for lower electronic states (158 atoms): 40 s on one H200.", "rev-vdW-DF2 single points on 3 structures in our DFT code, with a search for lower electronic states (171 atoms): 915 s on 16 vCPUs (Intel Xeon).", "RPBE single points on 3 structures in our DFT code, with a search for lower electronic states (171 atoms): 547 s on 16 vCPUs (AMD EPYC).", "HSE06-D3(BJ) single points on 3 structures in our DFT code, with a search for lower electronic states (171 atoms): 135 s on one H100.", "r²SCAN+rVV10 force constants by finite differences in our DFT code, 4 runs (158 to 171 atoms): 803 to 6,371 s each on 16 vCPUs (AMD EPYC, Intel Xeon).", "r²SCAN+rVV10 force constants by finite differences in our DFT code (13 atoms): 356 s on 8 vCPUs (AMD EPYC).", "single points of a molecule or a capped cluster in HSE06-D3(BJ), ωB97M-V, r²SCAN+rVV10, in a triple-zeta basis, in our DFT code, 2 runs (13 to 21 atoms): 7 to 26 s each on 8 vCPUs (AMD EPYC).", "single points of a molecule or a capped cluster in HSE06-D3(BJ), ωB97M-V, r²SCAN+rVV10, in a triple-zeta basis, in our DFT code, 3 runs (34 atoms): 34 to 112 s each on 16 vCPUs (AMD EPYC, Intel Xeon)."]}